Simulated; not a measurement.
{"formula": "Ca2B6O11", "space_group": "P2_1/c", "property": "point defect", "of": {"defect": "O vacancy", "site": ["O", "4e", 0.0709, 0.1988, 0.1543]}, "method": {"name": "DD-RSH-CAM supercell at one k-point, with the atoms held where r²SCAN left them after a search in PBEsol, and corrected for its size", "program": "VASP 6.6.1, with our DFT code for the band gap and the permittivities, and pydefect 0.10.1 for the correction", "known_error": "Seven anion vacancies' levels were 0.2 eV from measured ones on average."}, "notes": ["Only the nearest neighbours are listed, so longer bonds may be left out.", "In our tests on nine oxides of Zn, Cd or main-group metals, DD-RSH-CAM's gap was always wider than the measured one, by 0.7 eV on average. So this gap may be too wide, and levels may lie nearer one edge or both than is given.", "The remaining notes are on the crystal's structure and ground state.", "The gap in r²SCAN is typically 20 to 30% too narrow, by our tests."], "caution": "Some of these results are doubtful; see the notes after them.", "structure": {"cell": {"a": 8.568, "b": 10.724, "c": 8.631, "beta": 111.31}, "sites": [["Ca", "4e", 0.0251, 0.0085, 0.2814], ["Ca", "4e", 0.4157, 0.1615, 0.6406], ["B", "4e", 0.0092, 0.2495, 0.9881], ["B", "4e", 0.196, 0.237, 0.3073], ["B", "4e", 0.24, 0.6157, 0.6212], ["B", "4e", 0.2852, 0.6554, 0.1006], ["B", "4e", 0.287, 0.0635, 0.9599], ["B", "4e", 0.4163, 0.08, 0.267], ["O", "4e", 0.0709, 0.1988, 0.1543], ["O", "4e", 0.0803, 0.6527, 0.6261], ["O", "4e", 0.1142, 0.6351, 0.0287], ["O", "4e", 0.1437, 0.195, 0.4448], ["O", "4e", 0.2199, 0.5506, 0.463], ["O", "4e", 0.2239, 0.1241, 0.8075], ["O", "4e", 0.326, 0.5352, 0.7647], ["O", "4e", 0.3458, 0.7264, 0.6376], ["O", "4e", 0.362, 0.1803, 0.3462], ["O", "4e", 0.3983, 0.5582, 0.1378], ["O", "4e", 0.3997, 0.1189, 0.0959]], "relaxed_in": "r²SCAN", "starting_structure": "a calculated one from the Materials Project"}, "values": {"host_band_gap_eV": 9.96, "stable_charges": null, "transition_levels": [{"charges": "+2/0", "above_valence_band_eV": 5.8, "below_conduction_band_eV": 4.16}, {"charges": "0/-2", "above_valence_band_eV": null, "below_conduction_band_eV": null}]}, "ground_state": {"method": "r²SCAN", "program": "our DFT code", "energy_above_hull_meV_per_atom": 0, "magnetic_order": "none"}, "notes_on_the_results": {"notes": ["Charges from +2 to −2 were calculated, in a supercell of 76 atoms whose images lie 8.6 Å apart. There, at one mean-value k-point, away from Γ, VASP relaxed 16 defect structures with PBEsol, and then, with r²SCAN, the best at each charge that the defect held. A relaxation stops, often at its first step in the second functional, once it is predicted to gain under 4 meV more in the first or 8 meV in the second, and that gain is counted. One that runs out of steps may have up to 50 meV left. The size correction (after Kumagai and Oba) uses a static permittivity of 6.6 to 7.3 by axis. Of three sites it is on the one that is lowest at a charge of +2, by 1.06 and 2.04 eV in PBEsol. Its other charges were started only there, and on another site its levels may differ. Of the eleven sites that O has, only three were calculated.", "VASP then ran DD-RSH-CAM on five of the defect's structures and on the perfect cell, with the atoms held. Those are the states that were stable in r²SCAN or might become so, and the hybrid hasn't tested any other charge. The valence-band top is the perfect cell's highest level, moved by r²SCAN's step from its k-point to the true top, and the gap of 10.0 eV is DD-RSH-CAM's by our DFT code. DD-RSH-CAM's share of exact exchange falls from 100% at short range to 36% at long range, which is the inverse of the crystal's electronic permittivity, and is half way between at 0.3 Å.", "The study in r²SCAN has these doubts. At a charge of −2, but for the move of the conduction-band bottom to HSE06's, electrons are bound hardly more deeply than in the perfect crystal, if at all, and may lie on the host. So that charge isn't counted. Whether a charge more negative than 0 is stable isn't known, since that turns on an energy that this method can't give. The hybrid ran only on its structures, so a level beside a charge of −2 isn't settled here either.", "As the Fermi level rises through the gap, the defect's charge seems to go from +2 to 0, then −2. (+2/0) lies 5.80 eV above the valence-band top and 4.16 eV below the conduction-band bottom. It takes more than one electron at once (negative U), and there the charge +1 lies 0.19 eV higher. (0/−2) isn't settled, and came out 7.66 eV above the valence-band top and 2.30 eV below the conduction-band bottom. It takes more than one electron at once (negative U), and there the charge −1 lies 0.38 eV higher.", "Counting from the valence-band top, the study from r²SCAN's energies, in HSE06's gap of 7.5 eV, has (+2/0) at 3.75 eV; (0/−2) at 5.82 eV. That puts (+2/0) 3.77 eV and (0/−2) 1.70 eV below HSE06's conduction-band bottom. Not all of that study's levels are settled.", "At a charge of +2, its 2 nearest B (at first 1.43 Å away) move about 0.45 Å outwards. At a charge of 0, its 2 nearest B (at first 1.43 Å away) move about 0.25 Å inwards. At a charge of −2, one B atom nearby moves 1.1 Å, and then has 2 O at 1.54 to 1.58 Å and 1 B at 1.77 Å.", "At a charge of −2, DD-RSH-CAM leaves a force of 0.8 eV/Å, net of any in the perfect cell, on an atom, so that state might gain up to some tenths of an eV by relaxing."]}, "run_times": {"this_property": ["Our DFT code, r²SCAN DFPT permittivity and Born charges with their ground state (76 atoms, 16 k-points, further k-points of its own for the field's response): 58 s on 16 vCPUs (AMD EPYC).", "Our DFT code, RPA@r²SCAN dielectric matrix at one q-point with its ground state (76 atoms, 1 k-point, 3,082 empty bands, 100 eV screening cutoff): 6.0 min on 16 vCPUs (Intel Xeon).", "Our DFT code, DD-RSH-CAM single point (76 atoms, 8 k-points): 6.1 min on 32 vCPUs (Intel Xeon).", "Our DFT code, r²SCAN single point (76 atoms, 16 k-points): 23 s on 16 vCPUs (Intel Xeon).", "Our DFT code, HSE06 single point (76 atoms, 8 k-points): 2.4 min on 32 vCPUs (Intel Xeon).", "Our DFT code, r²SCAN single point with band energies (76 atoms, 36 k-points, bands at 4 k-points): 23 s on 16 vCPUs (Intel Xeon).", "Our DFT code, r²SCAN DFPT Γ-point phonons, permittivity and Born charges with their ground state (76 atoms, 16 k-points, further k-points of its own for the field's response): 12 min on 16 vCPUs (Intel Xeon).", "pydefect, finite-size charge corrections, 20 runs: 2 to 5 s each on 4 vCPUs, summing to 51 s.", "Its runs, timed or not, include those on the perfect crystal, and the semilocal search for the defect's structures."]}}